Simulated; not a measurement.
{"formula": "K3Ag3As2", "space_group": "R-3m", "property": "point defect", "of": {"defect": "Sr on Ag's site"}, "method": {"name": "r²SCAN+rVV10 supercell at one k-point, searched from several starting structures in PBEsol, corrected for its size, and set against HSE06's band edges", "program": "VASP 6.6.1, with our DFT code for the band edges and the permittivity, and pydefect 0.10.1 for the correction"}, "notes": ["Charges from +1 to −1 were calculated, in a supercell of 48 atoms whose images lie 11.5 Å apart. There, at one mean-value k-point, away from Γ, VASP relaxed ten defect structures with PBEsol, and then, with r²SCAN+rVV10, the best at each charge that the defect held. A relaxation stops, often at its first step in the second functional, once it is predicted to gain under 4 meV more in the first or 8 meV in the second, and that gain is counted. One that runs out of steps may have up to 50 meV left. The size correction (after Kumagai and Oba) uses a static permittivity of 11.6 to 11.9 by axis.", "The remaining notes are on the crystal's structure and ground state.", "The gap in r²SCAN+rVV10 is typically 20 to 30% too narrow, by our tests."], "caution": "Some of these results are doubtful; see the notes after them.", "values": {"host_band_gap_eV": 1.64, "stable_charges": [1, 0], "transition_levels": [{"charges": "+1/0", "above_valence_band_eV": 1.43, "below_conduction_band_eV": 0.21}], "formation_energy_with_fermi_level_at_valence_band_top_eV": {"+1": 1.46, "0": 2.89, "-1": 5.12}, "formation_energy_with_fermi_level_in_mid_gap_eV": 2.28, "growth_for_these_energies": {"favours_the_defect": "most", "chemical_potentials_from_elements_at_0_K_eV": {"Sr": -1.85, "Ag": 0.0}, "in_equilibrium_with": ["elemental Ag", "solid K₂AgAs from the Materials Project", "solid SrAgAs from the Materials Project"]}, "unpaired_electrons": {"+1": 0, "0": 1}, "capture_of_a_carrier": {"charge_before": 0, "captures": "hole", "zero_phonon_line_eV": 1.43, "relaxation_energy_eV": 0.1, "mean_phonon_energy_meV": null, "huang_rhys_factor": null, "classical_barrier_to_nonradiative_capture_eV": null, "emission_peak_if_radiative_eV": 1.33, "emission_width_at_300_K_eV": 0.17}}, "structure": {"cell": {"a": 5.909, "c": 21.313}, "sites": [["K", "3a", 0, 0, 0], ["K", "6c", 0, 0, 0.4089], ["Ag", "9d", 0.5, 0, 0.5], ["As", "6c", 0, 0, 0.2557]], "relaxed_in": "r²SCAN+rVV10", "starting_structure": "a measured one from the Crystallography Open Database"}, "ground_state": {"method": "r²SCAN+rVV10", "program": "our DFT code", "energy_above_hull_meV_per_atom": 0, "magnetic_order": "none"}, "notes_on_the_results": {"notes": ["Aligned by the mean electrostatic potential, HSE06's valence-band top lies 0.26 eV below r²SCAN+rVV10's, and its conduction-band bottom 0.10 eV above r²SCAN+rVV10's, whose gap is 1.28 eV with the supercell's settings. Unless it is said below, a deep level stays put while those edges move, so its depth changes by that edge's shift.", "At a charge of +1, it has 2 As at 2.93 Å and 4 Ag at 3.07 Å, where Ag had 2 As at 2.55 Å and 4 Ag at 2.95 Å. At a charge of 0, with one unpaired electron, it has 2 As at 2.96 Å and 4 Ag at 3.08 Å, where Ag had 2 As at 2.55 Å and 4 Ag at 2.95 Å.", "At a charge of 0 the defect can capture a hole from the valence-band top, which frees 1.43 eV. The atoms then move, by 1.5 amu^½ Å in mass-weighted distance, and give 0.10 eV to phonons, so the emission peaks at 1.33 eV. Of that relaxation, 0.07 eV is the correction for the cell's size, mostly for the ions' polarisation beyond it. The motion and its forces are only those within the cell. They relax too little within the cell for the phonons' energy to be told from noise, but by a classical estimate the band is 0.17 eV wide at half its height at 300 K. As it came, that energy is 18 meV, for a Huang–Rhys factor of 5.7, which is only for information. The two states' parabolas cross 4.4 eV up, which is the classical barrier to capture without light. Any error in HSE06's gap passes into these energies. With so little relaxation the barrier can't be told from noise either. In our tests in GaN, this method's emission peaks were 0.15 to 0.9 eV too low.", "At a charge of −1 the extra electrons spread widely from each of the search's usual starting structures that settled in PBEsol, whose conduction band lies too low. So four distorted starting structures were relaxed again at a k-point where that band lies 0.22 eV higher. The lowest structure that kept those electrons localised gave no such state back at the usual k-point, with its atoms held. A DX centre isn't ruled out.", "At a charge of −1, where it isn't stable, the last carriers may be the band's own, which only so small a cell holds near the defect. Only the nearest neighbours are listed, so longer bonds may be left out."], "on_the_method": {"known_error": "Twenty donors' levels were 0.15 eV from measured ones on average, but the seven deeper than 0.1 eV were 0.4 off and the worst 1.4; formation energies were 0.5 eV off for Schottky and Frenkel pairs, nearly all in halides, and a like calculation of neutral oxygen vacancies was 0.8 eV off."}}, "run_times": {"this_property": ["Our DFT code, r²SCAN single point, 2 runs (8 atoms): 6 s (50 k-points) and 6 s (196 k-points) on 4 vCPUs (AMD EPYC).", "Our DFT code, r²SCAN single point with band energies, 2 runs (8 atoms, 50 k-points): 4 s (bands at 12 k-points) and 7 s (bands at 48 k-points) on 4 vCPUs (AMD EPYC).", "Our DFT code, HSE06 single point with band energies (8 atoms, 108 k-points, bands at 2 k-points): 78 s on 16 vCPUs (AMD EPYC).", "Our DFT code, r²SCAN single point with band energies (8 atoms, 108 k-points, bands at 4 k-points): 8 s on 4 vCPUs (AMD EPYC).", "Our DFT code, r²SCAN DFPT Γ-point phonons, permittivity and Born charges with their ground state (8 atoms, 128 k-points, further k-points of its own for the field's response): 62 s on 16 vCPUs (AMD EPYC).", "pydefect, finite-size charge corrections, 13 runs: 2 to 3 s each on 4 vCPUs, summing to 29 s.", "Its runs, timed or not, include those on the perfect crystal, and any on an element, but not those behind its hull of competing phases."]}}